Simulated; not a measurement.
{"formula": "Li3DySb2", "space_group": "P-3m1", "property": "relaxed structure and formation energy", "method": {"name": "r²SCAN", "program": "our DFT code", "known_error": "On compounds of trivalent lanthanides with 4f in the core in our tests, it missed measured volumes by 1.5% and five formation enthalpies by 0.1 eV per atom on average. Its competing phases and elements may have used one too. Put on one zero, their energies agreed within 0.13 meV per atom in nine of ten, but about one magnetic run in fifty ended in another state."}, "notes": ["A learned potential took the relaxation's first steps, and DFT finished it. No distortion of lower symmetry was looked for, except any that an order of spins or orbitals brings, so the crystal may be unstable against one.", "The values with spin–orbit coupling rest on a further run, with no atom moved. All the others leave it out. The coupling's change in the states at the Fermi level is from a coarse mesh of k-points, which in our tests left it up to 0.06 per eV per atom off.", "The hull is built from a list of measured and predicted phases of these elements, in the same method. Most of those were relaxed by a learned potential and then loosely by DFT, which in a few left the potential's cell as it was.", "A label such as Li1 counts that element's sites, in the structure's order.", "Our list of phases has no other structure of this formula, so none was compared.", "Dy is calculated as trivalent, with its 4f electrons held in the core, so their moment and levels are left out. Its PAW file is pslibrary's, regenerated with an added f projector that was set by agreement with VASP.", "Its values with spin–orbit coupling are our DFT code's without it, plus the changes that VASP finds in r²SCAN, since our DFT code can't add it with our PAW files that hold 4f electrons in the core."], "caution": "Some of these results are doubtful; see the notes after them.", "values": {"formation_energy_eV_per_atom": -0.967, "energy_above_hull_meV_per_atom": 0, "band_gap_eV": 0.0, "states_at_fermi_level_per_eV_per_atom": 0.012, "unenhanced_sommerfeld_coefficient_mJ_per_K2_per_mol_of_atoms": 0.03, "density_g_per_cm3": 5.57, "volume_Å3_per_atom": 21.21, "magnetic_order_without_4f_moments": "none", "formation_energy_with_spin_orbit_eV_per_atom": -0.965, "band_gap_with_spin_orbit_eV": 0.0, "states_at_fermi_level_with_spin_orbit_per_eV_per_atom": 0.02, "dimensions_of_bonding": 3, "is_polar": false, "nearest_neighbours_Å": {"Li–Sb": 2.72, "Li–Li": 2.82, "Dy–Sb": 3.16}, "neighbours": {"Li1": "6 Li at 2.82 Å, 6 Sb at 3.18 Å and 2 Dy at 3.59 Å", "Li2": "4 Sb (3 at 2.72 and 1 at 2.87 Å), 3 Li at 2.82 Å and 3 Dy at 3.64 Å [3 more Li at 3.36 Å]", "Dy": "6 Sb at 3.16 Å and 8 Li (2 at 3.59 and 6 at 3.64 Å)", "Sb": "7 Li (3 at 2.72, 1 at 2.87 and 3 at 3.18 Å) and 3 Dy at 3.16 Å"}, "lowest_mixture_of_other_formulas": [{"formula": "Li3Sb", "space_group": "P6_3/mmc", "share_of_atoms": 0.667, "formation_energy_eV_per_atom": -0.742, "structure_is_from": "the Materials Project"}, {"formula": "DySb", "space_group": "Fm-3m", "share_of_atoms": 0.333, "formation_energy_eV_per_atom": -1.378, "structure_is_from": "the Materials Project"}], "energy_above_that_mixture_meV_per_atom": -13}, "structure": {"cell": {"a": 4.527, "c": 7.172}, "sites": [["Li", "1a", 0, 0, 0], ["Li", "2d", "1/3", "2/3", 0.1475], ["Dy", "1b", 0, 0, 0.5], ["Sb", "2d", "1/3", "2/3", 0.7479]], "relaxed_in": "r²SCAN", "before_relaxation": {"source": "a calculated one from the Materials Project", "space_group": "P-3m1", "cell": {"a": 4.528, "c": 7.167}, "sites": [["Li", "1a", 0, 0, 0], ["Li", "2d", "1/3", "2/3", 0.1494], ["Dy", "1b", 0, 0, 0.5], ["Sb", "2d", "1/3", "2/3", 0.7483]]}}, "notes_on_the_results": {"notes": ["The states at the Fermi level are averaged over about 0.1 eV. The mesh of k-points doesn't resolve so few, so they and the Sommerfeld coefficient are only rough.", "The formation energy is relative to bcc Li, hcp Dy (with weak ferromagnetic 5d moments in r²SCAN; another order or stacking of that metal may lie slightly lower) and rhombohedral Sb.", "The relaxed crystal is itself among the listed phases, one from the Materials Project, and the Materials Project or the COD lists a sample in its space group.", "Formation energies here have false steps from one lanthanide to the next. The energy above the hull mostly cancels these steps. These calculations overstate the lanthanides' contraction. In our r²SCAN tests against measured cells, insulators' volumes were typically 2% too large with Pr or Nd and 1 to 2% too small with Dy to Tm, against 0.5% too large with Y, La or Lu.", "No moments survive from a start with parallel spins.", "Any gap is under 0.05 eV, as the valence and conduction bands touch or nearly do. They are at most 0.02 eV apart.", "In VASP's r²SCAN it has no gap with spin–orbit coupling, as the valence and conduction bands overlap by at least 0.11 eV.", "Its bands, in r²SCAN, touch or overlap only slightly, and that functional can close a real gap."]}, "run_times": {"relaxation_and_ground_state": ["Our DFT code, r²SCAN single point, 4 runs (6 atoms): from 6 s (288 k-points, light settings) to 11 s (847 k-points) on 4 vCPUs (AMD EPYC), summing to 32 s.", "Our DFT code, r²SCAN relaxation (6 atoms, 384 k-points, 5 steps): 12 s on 4 vCPUs (AMD EPYC).", "Our DFT code, r²SCAN single point with band energies, 2 runs (6 atoms, 450 k-points): 6 s (bands at 21 k-points) and 12 s (bands at 238 k-points) on 4 vCPUs (AMD EPYC).", "Our DFT code, r²SCAN single point with band energies (6 atoms, 450 k-points, bands at 679 k-points): 12 s on 16 vCPUs (AMD EPYC)."]}}